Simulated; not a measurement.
{"material": "Nb(110) on N-ended Ta₂N(11−21) (ε-Fe₂N structure)", "family": "metal films on conducting carbides and nitrides", "design": {"metal": "Nb(110)", "substrate": "Ta2N(11-21):N"}, "interface": "Nb(110) on N-ended Ta₂N(11−21) (ε-Fe₂N structure)", "metal_structure": "bcc", "model": "A clean film on a clean face, at 0 K. It is strained to a common cell with at least six of its atoms to a layer, and never to a smaller one or a multiple of that, even where the two lattices match, so it usually meets the face at many different sites. The work of adhesion is the work to part them, or twice the metal's surface energy if that is less. The contact angle follows from it by the Young–Dupré equation.", "method": "r²SCAN+rVV10 with PAW at 450 eV, in the DFT code. The learned potential PET-MAD searched for the face's reconstruction and the film's placing, and DFT relaxed the lowest that it found, with the ceramic's lower half held and the film's outer layers rigid. There is no dipole correction. Each material's crystal and surface energy, and an insulator's band edges, were calculated once beforehand, and aren't among this design's timed runs.", "check_against_measurements": {"summary": "The work of adhesion was compared with published wetting, mostly read at second hand (Samsonov 1980, Xiao 1996, Nicholas 1998, Frage 2002, and others). Nearly all is of liquid drops, whose works were divided by 0.78, the median ratio of the liquids' measured tensions to the calculated surface energies. Only six pairs on these crystals were scored, too few for a verdict. Changes between Ag, Cu, Co and Ni on TiN were 0.89 J/m² off, against 1.68 for predicting none. The one change of substrate was 2.7 J/m² off, against a single doubtful angle for Co on ZrN, so the least change is supported only for a change of metal. On TiN and TiC, Ag, Cu, Co and Sn came out 0.5 to 1.2 J/m² too high. Pairs that reacted in the laboratory or were disputed were left out, though some are allowed here, such as Co on TiC. The angle was not scored, and the height is unchecked. Those six are all on the rock salt structure. Two that were found later, Cu on Mo₂C and Ag on Ti₂SnC, were missed by 0.1 and 0.2 J/m². The second was calculated to wet fully, so its value is just twice silver's surface energy. The other structures are unchecked, as are films of Sb, Bi and compounds.", "properties": {"work of adhesion": {"bar": "missed, with an error in a change of 1.30 J/m² where at most 0.45 was allowed, on 4 independent changes where 8 were needed", "least_change_taken_as_resolved": "1.5 J/m²"}}}, "warnings": ["This face's ending names its highest atoms, or an ionic crystal's highest cation, which needn't make up its whole outer plane."], "work_of_adhesion_J_per_m2": 3.89, "work_to_part_J_per_m2": 3.89, "work_to_part_before_sides_relax_J_per_m2": 4.93, "work_to_part_by_PET_MAD_J_per_m2": 3.47, "given_back_as_sides_relax_J_per_m2": {"film": 0.33, "ceramic": 0.71}, "contact_angle_degrees": 55, "metal_surface_energy_J_per_m2": 2.48, "ceramic_surface_energy_mean_of_both_faces_J_per_m2": 2.89, "first_layer_above_highest_ceramic_atom_angstrom": 1.32, "first_layer_to_nearest_ceramic_atom": {"Nb–Ta": {"least_angstrom": 2.7, "mean_angstrom": 2.86, "film_atoms": 13, "film_atoms_near_the_least": 13, "near_means_within_angstrom": 0.35}, "Nb–N": {"least_angstrom": 2.05, "mean_angstrom": 2.23, "film_atoms": 13, "film_atoms_near_the_least": 13, "near_means_within_angstrom": 0.35}}, "in_the_top_angstrom_of_a_cell_of_the_bare_face": "4 N and 3 Ta", "area_angstrom2": 102.1, "film_principal_strains": [0.0608, -0.0358], "angle_as_laid_between_film_shortest_in_plane_bond_and_face_shortest_repeat_degrees": 23.1, "k_mesh": [4, 2, 1], "crystals": ["Ta₂N is indexed in P-31m, with a = 5.279 Å, c = 4.921 Å, as DFT relaxed it. It started from the Materials Project's entry mp-1079438, which PET-MAD relaxed first."], "structure_relaxed_by_PET_MAD": {"cell_angstrom": [[7.217, 0.0, 0.0], [2.849, 14.149, 0.0], [0.0, 0.0, 27.766]], "elements": ["Ta", "Ta", "Ta", "Ta", "Ta", "Ta", "N", "N", "Ta", "Ta", "Ta", "Ta", "Ta", "Ta", "N", "N", "N", "N", "Ta", "Ta", "Ta", "Ta", "Ta", "Ta", "N", "N", "Ta", "Ta", "Ta", "Ta", "Ta", "Ta", "N", "N", "N", "N", "Ta", "Ta", "Ta", "Ta", "Ta", "Ta", "N", "N", "Ta", "Ta", "Ta", "Ta", "Ta", "Ta", "N", "N", "N", "N", "Ta", "Ta", "Ta", "Ta", "Ta", "Ta", "N", "N", "Ta", "Ta", "Ta", "Ta", "Ta", "Ta", "N", "N", "N", "N", "Nb", "Nb", "Nb", "Nb", "Nb", "Nb", "Nb", "Nb", "Nb", "Nb", "Nb", "Nb", "Nb", "Nb", "Nb", "Nb", "Nb", "Nb", "Nb", "Nb", "Nb", "Nb", "Nb", "Nb", "Nb", "Nb", "Nb", "Nb", "Nb", "Nb", "Nb", "Nb", "Nb", "Nb", "Nb", "Nb", "Nb", "Nb", "Nb", "Nb", "Nb", "Nb", "Nb", "Nb", "Nb", "Nb", "Nb", "Nb", "Nb", "Nb", "Nb", "Nb"], "positions_angstrom": [[5.106, 4.09, 5.674], [6.53, 11.165, 5.674], [3.019, 6.564, 5.656], [4.444, 13.639, 5.656], [6.937, 1.785, 5.663], [8.361, 8.86, 5.663], [1.862, 1.575, 5.519], [3.287, 8.65, 5.519], [2.045, 3.654, 5.948], [3.469, 10.729, 5.948], [3.994, 1.327, 5.938], [5.418, 8.402, 5.938], [7.42, 6.055, 5.875], [8.844, 13.13, 5.875], [7.181, 3.943, 5.5], [8.605, 11.017, 5.5], [3.555, 4.91, 6.831], [4.979, 11.984, 6.831], [1.729, 1.43, 7.822], [3.154, 8.504, 7.822], [7.042, 3.779, 7.852], [8.466, 10.854, 7.852], [5.095, 6.152, 7.803], [6.52, 13.227, 7.803], [7.208, 5.921, 7.96], [8.632, 12.996, 7.96], [5.968, 0.986, 8.215], [7.393, 8.061, 8.215], [2.098, 5.686, 8.199], [3.522, 12.761, 8.199], [4.06, 3.332, 8.212], [5.484, 10.407, 8.212], [3.608, 6.893, 9.187], [5.033, 13.968, 9.187], [7.47, 2.177, 9.187], [8.894, 9.252, 9.187], [7.072, 5.79, 10.142], [8.412, 12.832, 10.152], [3.674, 1.079, 10.164], [5.092, 8.167, 10.186], [1.771, 3.353, 10.226], [3.124, 10.459, 10.148], [3.886, 3.196, 10.407], [5.24, 10.256, 10.391], [4.174, 5.303, 10.544], [5.428, 12.351, 10.522], [5.997, 2.952, 10.49], [7.378, 9.981, 10.549], [0.555, 0.554, 10.534], [2.104, 7.592, 10.503], [7.94, 4.296, 13.899], [8.953, 11.192, 13.877], [5.706, 6.646, 11.502], [6.908, 13.583, 11.48], [3.925, 2.958, 12.597], [4.986, 10.099, 12.566], [1.918, 5.226, 12.518], [2.997, 12.434, 12.645], [5.445, 0.473, 12.705], [7.181, 7.799, 12.624], [0.337, 0.417, 12.732], [2.036, 7.406, 12.622], [0.344, 2.56, 12.749], [2.251, 9.537, 12.743], [2.403, 0.239, 12.681], [4.111, 7.217, 12.888], [6.16, 5.09, 12.928], [7.212, 11.906, 12.859], [3.681, 1.325, 13.904], [5.531, 8.576, 13.875], [4.025, 5.076, 12.758], [5.086, 12.218, 12.74], [11.3, 5.03, 15.037], [8.689, 6.172, 15.068], [6.199, 7.172, 15.316], [10.944, 8.396, 15.342], [8.508, 9.546, 15.326], [6.023, 10.273, 15.272], [10.831, 11.48, 15.204], [8.366, 12.652, 15.334], [13.11, 13.783, 15.246], [10.397, 14.727, 15.025], [7.912, 15.913, 15.376], [12.267, 16.981, 14.928], [6.677, 3.954, 15.505], [4.506, 3.38, 17.592], [9.193, 4.476, 17.537], [6.638, 5.563, 17.69], [11.252, 6.604, 17.59], [8.752, 7.692, 17.612], [6.206, 8.802, 17.642], [10.888, 9.92, 17.597], [8.355, 11.016, 17.654], [13.036, 12.089, 17.631], [10.541, 13.197, 17.57], [7.939, 14.284, 17.665], [12.594, 15.357, 17.559], [10.051, 16.427, 17.604], [11.572, 5.007, 19.935], [9.015, 6.095, 19.935], [6.458, 7.184, 19.935], [11.119, 8.272, 19.935], [8.562, 9.36, 19.935], [6.006, 10.449, 19.935], [10.666, 11.537, 19.935], [8.109, 12.626, 19.935], [12.77, 13.714, 19.935], [10.213, 14.803, 19.935], [7.656, 15.891, 19.935], [12.317, 16.979, 19.935], [6.911, 3.918, 19.935], [4.581, 3.374, 22.266], [9.242, 4.463, 22.266], [6.685, 5.551, 22.266], [11.345, 6.64, 22.266], [8.789, 7.728, 22.266], [6.232, 8.816, 22.266], [10.892, 9.905, 22.266], [8.336, 10.993, 22.266], [12.996, 12.082, 22.266], [10.44, 13.17, 22.266], [7.883, 14.258, 22.266], [12.543, 15.347, 22.266], [9.987, 16.435, 22.266]]}, "structure_relaxed_by_DFT": {"cell_angstrom": [[7.217, 0.0, 0.0], [2.849, 14.149, 0.0], [0.0, 0.0, 27.766]], "elements": ["Ta", "Ta", "Ta", "Ta", "Ta", "Ta", "N", "N", "Ta", "Ta", "Ta", "Ta", "Ta", "Ta", "N", "N", "N", "N", "Ta", "Ta", "Ta", "Ta", "Ta", "Ta", "N", "N", "Ta", "Ta", "Ta", "Ta", "Ta", "Ta", "N", "N", "N", "N", "Ta", "Ta", "Ta", "Ta", "Ta", "Ta", "N", "N", "Ta", "Ta", "Ta", "Ta", "Ta", "Ta", "N", "N", "N", "N", "Ta", "Ta", "Ta", "Ta", "Ta", "Ta", "N", "N", "Ta", "Ta", "Ta", "Ta", "Ta", "Ta", "N", "N", "N", "N", "Nb", "Nb", "Nb", "Nb", "Nb", "Nb", "Nb", "Nb", "Nb", "Nb", "Nb", "Nb", "Nb", "Nb", "Nb", "Nb", "Nb", "Nb", "Nb", "Nb", "Nb", "Nb", "Nb", "Nb", "Nb", "Nb", "Nb", "Nb", "Nb", "Nb", "Nb", "Nb", "Nb", "Nb", "Nb", "Nb", "Nb", "Nb", "Nb", "Nb", "Nb", "Nb", "Nb", "Nb", "Nb", "Nb", "Nb", "Nb", "Nb", "Nb", "Nb", "Nb"], "positions_angstrom": [[5.106, 4.09, 5.674], [6.53, 11.165, 5.674], [3.019, 6.564, 5.656], [4.444, 13.639, 5.656], [6.937, 1.785, 5.663], [8.361, 8.86, 5.663], [1.862, 1.575, 5.519], [3.287, 8.65, 5.519], [2.045, 3.654, 5.948], [3.469, 10.729, 5.948], [3.994, 1.327, 5.938], [5.418, 8.402, 5.938], [7.42, 6.055, 5.875], [8.844, 13.13, 5.875], [7.181, 3.943, 5.5], [8.605, 11.017, 5.5], [3.555, 4.91, 6.831], [4.979, 11.984, 6.831], [1.729, 1.43, 7.822], [3.154, 8.504, 7.822], [7.042, 3.779, 7.852], [8.466, 10.854, 7.852], [5.095, 6.152, 7.803], [6.52, 13.227, 7.803], [7.208, 5.921, 7.96], [8.632, 12.996, 7.96], [5.968, 0.986, 8.215], [7.393, 8.061, 8.215], [2.098, 5.686, 8.199], [3.522, 12.761, 8.199], [4.06, 3.332, 8.212], [5.484, 10.407, 8.212], [3.608, 6.893, 9.187], [5.033, 13.968, 9.187], [7.47, 2.177, 9.187], [8.894, 9.252, 9.187], [7.061, 5.794, 10.134], [8.394, 12.828, 10.139], [3.663, 1.084, 10.175], [5.102, 8.171, 10.186], [1.777, 3.37, 10.22], [3.138, 10.48, 10.137], [3.887, 3.198, 10.42], [5.252, 10.262, 10.4], [4.164, 5.305, 10.525], [5.467, 12.347, 10.495], [5.996, 2.957, 10.52], [7.384, 9.979, 10.556], [0.576, 0.551, 10.522], [2.112, 7.598, 10.493], [7.964, 4.327, 13.883], [9.013, 11.209, 13.869], [5.681, 6.658, 11.49], [6.926, 13.58, 11.492], [3.894, 2.953, 12.61], [4.999, 10.097, 12.566], [1.91, 5.259, 12.483], [3.02, 12.44, 12.608], [5.476, 0.49, 12.647], [7.172, 7.815, 12.599], [0.367, 0.409, 12.723], [2.045, 7.402, 12.612], [0.431, 2.554, 12.766], [2.267, 9.533, 12.718], [2.422, 0.199, 12.701], [4.094, 7.216, 12.871], [6.161, 5.06, 12.839], [7.251, 11.849, 12.836], [3.696, 1.293, 13.893], [5.533, 8.554, 13.857], [4.012, 5.066, 12.747], [5.092, 12.222, 12.682], [11.316, 5.022, 15.002], [8.712, 6.161, 15.049], [6.232, 7.168, 15.296], [10.97, 8.427, 15.318], [8.523, 9.533, 15.278], [6.04, 10.29, 15.246], [10.862, 11.485, 15.188], [8.366, 12.653, 15.292], [13.147, 13.787, 15.261], [10.42, 14.722, 15.013], [7.933, 15.927, 15.325], [12.305, 16.953, 15.0], [6.699, 3.936, 15.456], [4.529, 3.377, 17.542], [9.214, 4.488, 17.508], [6.648, 5.556, 17.625], [11.273, 6.618, 17.538], [8.765, 7.702, 17.544], [6.227, 8.801, 17.594], [10.91, 9.924, 17.57], [8.386, 11.013, 17.612], [13.067, 12.095, 17.584], [10.562, 13.181, 17.521], [7.974, 14.294, 17.611], [12.614, 15.343, 17.543], [10.076, 16.432, 17.566], [11.593, 5.01, 19.854], [9.036, 6.099, 19.854], [6.48, 7.187, 19.854], [11.14, 8.275, 19.854], [8.584, 9.364, 19.854], [6.027, 10.452, 19.854], [10.687, 11.541, 19.854], [8.131, 12.629, 19.854], [12.791, 13.718, 19.854], [10.234, 14.806, 19.854], [7.678, 15.894, 19.854], [12.338, 16.983, 19.854], [6.933, 3.922, 19.854], [4.603, 3.378, 22.184], [9.263, 4.466, 22.184], [6.706, 5.554, 22.184], [11.366, 6.643, 22.184], [8.81, 7.731, 22.184], [6.254, 8.82, 22.184], [10.914, 9.908, 22.184], [8.357, 10.996, 22.184], [13.017, 12.085, 22.184], [10.461, 13.173, 22.184], [7.904, 14.262, 22.184], [12.564, 15.35, 22.184], [10.008, 16.438, 22.184]]}, "notes_on_the_results": {"warnings": ["The ceramic's top, from which the height is taken, is at its highest N, and 0.29 Å above the bare face's. Of the atoms in its outer 1 Å, 4 of 8 N have risen by 0.26 to 0.29 Å, 3 of 9 Ta have risen by 0.18 to 0.19 Å and 4 of 8 N have sunk by 0.10 to 0.22 Å. The rest have kept their heights within 0.1 Å."]}, "run_times": ["search of a film's placings with PET-MAD (124 atoms): 110 s on 16 vCPUs (AMD EPYC).", "r²SCAN+rVV10 relaxation of a slab, 5 runs (52 to 124 atoms): 34 to 509 s each on 16 vCPUs (AMD EPYC, Intel Xeon)."]}